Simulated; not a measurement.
{"formula": "Cd4TeSe3", "space_group": "Pmm2", "property": "point defect", "of": {"defect": "interstitial Se"}, "method": {"name": "r²SCAN+rVV10 supercell at one k-point, searched from several starting structures in PBEsol, corrected for its size, and set against HSE06's band edges", "program": "VASP 6.6.1, with our DFT code for the band edges and the permittivity, and pydefect 0.10.1 for the correction", "known_error": "This sort of defect wasn't checked systematically, but donors' levels deeper than 0.1 eV were 0.4 eV from measured ones on average, and anion vacancies' 0.6 eV; formation energies were 0.5 eV off for Schottky and Frenkel pairs, nearly all in halides, and a like calculation of neutral oxygen vacancies was 0.8 eV off."}, "notes": ["Charges from +2 to −2 were calculated, in a supercell of 48 atoms whose images lie 10.7 Å apart. There, at one mean-value k-point, away from Γ, VASP relaxed 16 defect structures with PBEsol, and then, with r²SCAN+rVV10, the best at each charge that the defect held. A relaxation stops, often at its first step in the second functional, once it is predicted to gain under 4 meV more in the first or 8 meV in the second, and that gain is counted. One that runs out of steps may have up to 50 meV left. The size correction (after Kumagai and Oba) uses a static permittivity of 10.1 to 10.2 by axis.", "Each charge's spin was chosen at a k-point that splits degenerate levels, and in PBEsol unless another came close there, so a higher one may be the true one. Only its likeliest places were calculated, so a lower one may have been missed. Only the nearest neighbours are listed, so longer bonds may be left out.", "The remaining notes are on the crystal's structure and ground state.", "Without spin–orbit coupling, a narrow gap in r²SCAN+rVV10 of a compound of Sb, Te, Hg or Tl can be too wide as well as too narrow.", "With spin–orbit coupling a gap in r²SCAN+rVV10 is usually too narrow, so it needn't be nearer the real one than the gap without."], "caution": "Some of these results are doubtful; see the notes after them.", "structure": {"cell": {"a": 4.391, "b": 8.786, "c": 6.187}, "sites": [["Cd", "1a", 0, 0, 0], ["Cd", "1b", 0, 0.5, 0.038], ["Cd", "2h", 0.5, 0.2616, 0.5377], ["Te", "1c", 0.5, 0, 0.2792], ["Se", "1d", 0.5, 0.5, 0.278], ["Se", "2g", 0, 0.2585, 0.7789]], "relaxed_in": "r²SCAN+rVV10", "starting_structure": "a calculated one from the Materials Project"}, "values": {"host_band_gap_eV": 1.28, "stable_charges": [2, 0], "further_charges_may_be_stable": true, "transition_levels": [{"charges": "+2/0", "above_valence_band_eV": 0.31, "below_conduction_band_eV": 0.98}], "formation_energy_with_fermi_level_at_valence_band_top_eV": {"+2": 1.32, "+1": 1.65, "0": 1.94, "-1": 4.08}, "formation_energy_with_fermi_level_in_mid_gap_eV": 1.94, "growth_for_these_energies": {"favours_the_defect": "most", "chemical_potentials_from_elements_at_0_K_eV": {"Se": -0.42}, "in_equilibrium_with": ["the phases into which the crystal would decompose, in its place", "elemental Te", "solid CdSe from the Materials Project", "solid CdTe from the Materials Project"]}, "opposite_growth": {"chemical_potentials_from_elements_at_0_K_eV": {"Se": -1.45}, "in_equilibrium_with": ["the phases into which the crystal would decompose, in its place", "elemental Cd", "solid CdSe from the Materials Project"], "adds_to_formation_energy_eV": 1.03}, "capture_of_a_carrier": {"charge_before": 2, "captures": "electron", "zero_phonon_line_eV": 0.95, "relaxation_energy_eV": 0.63, "mean_phonon_energy_meV": 12, "huang_rhys_factor": 52.2, "classical_barrier_to_nonradiative_capture_eV": 0.04, "emission_peak_if_radiative_eV": null, "emission_width_at_300_K_eV": null}}, "ground_state": {"method": "r²SCAN+rVV10", "program": "our DFT code", "energy_above_hull_meV_per_atom": 8, "magnetic_order": "none"}, "notes_on_the_results": {"notes": ["Aligned by the mean electrostatic potential, HSE06's valence-band top lies 0.23 eV below r²SCAN+rVV10's, and its conduction-band bottom 0.23 eV above r²SCAN+rVV10's, whose gap is 0.82 eV with the supercell's settings. These values leave out spin–orbit coupling, which narrows the ground state's gap by 0.12 eV. Unless it is said below, a deep level stays put while those edges move, so its depth changes by that edge's shift.", "The level (+2/0) takes more than one electron at once, but there the charge +1 lies 0.02 eV higher, so near that a negative U isn't shown.", "At a charge of 0, it has 1 Se at 2.39 Å and 2 Cd at 2.60 to 2.66 Å, and one Se atom has moved 1.3 Å away from it. At a charge of +2, it has 2 Te at 2.60 Å and 1 Cd at 2.72 Å, and one Cd atom has moved 1.4 Å away from it.", "These energies put the crystal 8 meV per atom above its competing phases of other formulas, which is within the functional's error, so it is taken as level with them, which narrows the chemical potentials' range or fixes them. From its element at 0 K, whatever else that would form, it costs 0.42 eV less.", "At a charge of +2 the defect can capture an electron from the conduction-band bottom, which frees 0.95 eV. The atoms then move, by 12.2 amu^½ Å in mass-weighted distance, and give 0.63 eV to phonons, so the emission peaks at 0.33 eV. Of that relaxation, 0.07 eV is the correction for the cell's size, mostly for the ions' polarisation beyond it. The motion and its forces are only those within the cell. By the forces that set off that motion, the phonons' mean energy is 12 meV, and so the Huang–Rhys factor is 52. That makes the band 0.20 eV wide at half its height in the cold, and 0.43 eV at 300 K. The two states' parabolas cross 0.04 eV up, which is the classical barrier to capture without light. Any error in HSE06's gap passes into these energies. This capture is at the level (+2/+1), 0.33 eV above the valence-band top and 0.95 eV below the conduction-band bottom. That isn't among the levels above, since the state at a charge of +1 misses being stable by 0.02 eV where it comes nearest. In that state, with one unpaired electron and 82% of the atoms' spin on two Te and one Se, it has 1 Cd at 2.59 Å and 2 Te at 2.72 Å, and one Cd atom has moved 0.7 Å away from it. Stiff modes rule the phonons' mean energy, so the Huang–Rhys factor is a lower bound. By these energies so much of what the capture frees goes to phonons that it would hardly give light, so its peak and width are only for information. In our tests in GaN, this method's emission peaks were 0.15 to 0.9 eV too low.", "With the Fermi level at the valence-band top, the formation energy is 5.75 eV at a charge of −2. By these runs that charge is never stable, and in a larger cell the defect may not keep it."]}, "run_times": {"this_property": ["Our DFT code, r²SCAN single point, 2 runs (8 atoms): 9 s (54 k-points) and 18 s (144 k-points) on 4 vCPUs (Intel Xeon 6975P-C).", "Our DFT code, r²SCAN single point with band energies, 3 runs (8 atoms): from 12 s (96 k-points, bands at 4 k-points) to 24 s (108 k-points, bands at 4 k-points) on 4 vCPUs, summing to 55 s.", "Our DFT code, HSE06 single point (8 atoms, 90 k-points): 1.7 min on 16 vCPUs (AMD EPYC).", "Our DFT code, r²SCAN DFPT Γ-point phonons, permittivity and Born charges with their ground state (8 atoms, 96 k-points, 350-point k-mesh for the density and further k-points of its own for the field's response): 2.7 min on 16 vCPUs (Intel Xeon).", "pydefect, finite-size charge corrections, 17 runs: 2 to 3 s each on 4 vCPUs, summing to 40 s.", "Its runs, timed or not, include those on the perfect crystal, and any on an element, but not those behind its hull of competing phases."]}}